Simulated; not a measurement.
{"formula": "TlAg2ICl2", "space_group": "P2_1/m", "property": "refractive index and optical absorption", "method": {"name": "r²SCAN+rVV10 by independent particles, moved to HSE06's gap, without excitons, local fields, phonons or spin–orbit coupling", "program": "dft", "known_error": "In our tests on 54 crystals with direct gaps over 1.2 eV, it missed the refractive index measured below the gap by 3% on average, while Abbe numbers were about a quarter too high, and absorption near the edge was often only half the measured."}, "notes": ["If p, d or f levels of Tl and I form a band edge, spin–orbit coupling mixes them, which can brighten a weak or forbidden transition, though not one that parity forbids, and can shrink the spread between polarisations.", "The onsets share the error of HSE06's gap. In our tests on 80 compounds of Cu or Ag, HSE06 missed the measured gap by 0.35 eV on average, and was usually too narrow.", "In our tests on five halides of Tl or Pb, HSE06's gap with the coupling was 0.4 to 1.0 eV narrower than the measured one.", "Coordinates of k are in the reciprocal axes of the conventional cell.", "The remaining notes are on the crystal's structure and ground state.", "r²SCAN+rVV10 puts Cu's and Ag's filled d levels too high, so such a compound's gap is typically 1 to 2 eV too narrow, and can close.", "With spin–orbit coupling a gap in r²SCAN+rVV10 is usually too narrow, so it needn't be nearer the real one than the gap without."], "caution": "Some of these results are doubtful; see the notes after them.", "structure": {"cell": {"a": 7.341, "b": 5.67, "c": 8.43, "beta": 107.63}, "sites": [["Tl", "2e", 0.1686, 0.25, 0.3584], ["Ag", "4f", 0.401, 0.5006, 0.8253], ["I", "2e", 0.7554, 0.25, 0.9379], ["Cl", "2e", 0.093, 0.25, 0.688], ["Cl", "2e", 0.6135, 0.25, 0.4358]], "relaxed_in": "r²SCAN+rVV10", "starting_structure": "a calculated one from the Open Quantum Materials Database"}, "values": {"refractive_index_at_long_wavelengths": 2.16, "electronic_permittivity": 4.66, "refractive_index_at_589_nm": 2.25, "refractive_index_at_589_nm_by_polarisation": {"along b": 2.22, "at 34° from c": 2.23, "at 16° from a": 2.31}, "birefringence_at_long_wavelengths": 0.071, "birefringence_at_589_nm": 0.094, "abbe_number": 16, "onset_of_direct_absorption_at_1_per_μm_eV": 3.44, "onset_above_band_gap_eV": 0.17, "onset_of_direct_absorption_at_10_per_μm_eV": 3.78, "direct_absorption_at_589_nm_per_μm": 0, "efficiency_of_an_ideal_solar_cell_0.5_μm_thick_by_direct_absorption_percent": 1.7}, "ground_state": {"method": "r²SCAN+rVV10", "program": "dft", "energy_above_hull_meV_per_atom": 26, "magnetic_order": "none"}, "notes_on_the_results": {"notes": ["Every transition is moved up by 0.68 eV, which makes the least direct gap 3.28 eV, as in HSE06. That is also its band gap.", "The transition across r²SCAN+rVV10's least direct gap, at the zone-boundary point k = (0, 0, 0.5), is weak: its Kane energy 2|p|²/m is 0.56 eV, as a mean over polarisations. The first transition at that point whose mean Kane energy is 1 eV or more lies 0.43 eV higher.", "Some polarisation reaches 1 per μm at 3.30 eV, and at 3.69 eV all of them do, a spread of 0.38 eV. The first polarisation lies along c and the last nearly perpendicular to the bc plane, 82° apart.", "Up to 10 eV, the mean ε₂, smoothed by 0.1 eV, has peaks of 3.2 at 4.2 eV and 6.3 at 6.6 eV.", "Spin–orbit coupling, which is left out, narrows the least direct gap by 0.14 eV, and may move the onsets by as much."]}, "run_times": {"this_property": ["HSE06 single point with band energies (12 atoms, 36 k-points, bands at 7 k-points): 36 s on 16 vCPUs (Intel Xeon).", "r²SCAN+rVV10 single point with independent-particle optics (12 atoms, 48 k-points, 142 bands, k·p interpolation between the k-points): 3.3 min on 4 vCPUs (Intel Xeon).", "r²SCAN+rVV10 single point with independent-particle optics (12 atoms, 48 k-points, 1 k-point for the optics, 26 empty bands): 30 s on 4 vCPUs (Intel Xeon).", "Together these used 25 vCPU-minutes."]}}